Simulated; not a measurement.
{"formula": "LaZnAsN", "space_group": "R3m", "property": "orbital make-up of the electronic states", "method": {"name": "r²SCAN, with Löwdin's projections of the states", "program": "our DFT code", "known_error": "In our tests on 61 crystals, our DFT code and VASP agreed within 0.05 eV on a centre and 1 point on a share nine times in ten, but another choice of orbitals often changes a share by 10 to 60% of itself, and typically moves a centre by 0.1 eV, or by 0.3 for an early metal's d and 0.7 for a metal's p."}, "notes": ["Our DFT code projects the states on free atoms' orbitals, made orthogonal by Löwdin's method, and our own script averages over energy, so counts and shares are approximate.", "A shell's centre is the mean energy of the middle 80% of its filled states, over all its element's atoms, and its marks are the means around their 10% and 90% points. Its count includes its share of the bonds, so a formally empty shell has one too.", "What a shell has below the lowest energy that is counted, as in the 2s bands of N, O and F, is left out, so its count can be short.", "In our tests against measurement (in arXiv:1505.05245 and arXiv:2007.11150), r²SCAN put the d states of Zn and Cd 1.6 to 3.2 eV too high.", "Energies are from the Fermi level, and states are counted down to −12 eV, or −17 for Zn 3d and As 4s. A shell may have gaps between its marks, so its centre is a mean and needn't be a level. Weight in a distant band can pull a mark far out, and the centre too.", "Densities of states are of both spins, and are converged to about 5%, except beside narrow peaks and in dips. Those at the Fermi level are averaged over about 0.1 eV, so beside a steep edge they take in its tail.", "The rest of the states lies in shells that aren't named, such as most elements' outer s, or in no orbital, as between the atoms. Most metals' empty p shells aren't projected on, so their neighbours' counts and shares take in part of that weight.", "The d shell of La is wide enough to take in part of the neighbours' states, so its weight in the filled states and at the Fermi level can be too high.", "The f shell of La is empty in the free atom, so its count is mixed in from other states, and its weight in the filled states and at the Fermi level depends much on the projection."], "structure": {"cell": {"a": 3.982, "c": 18.141}, "sites": [["La", "3a", 0, 0, 0], ["Zn", "3a", 0, 0, 0.1945], ["As", "3a", 0, 0, 0.8026], ["N", "3a", 0, 0, 0.2999]], "relaxed_in": "r²SCAN", "starting_structure": "a calculated one from the Alexandria database"}, "values": {"filled_shells": {"La 5d": {"electrons_per_atom": 1.8, "centre_eV": -2.54, "lower_mark_eV": -9.5, "upper_mark_eV": -0.5}, "La 4f": {"electrons_per_atom": 0.2, "centre_eV": -1.17, "lower_mark_eV": -4.6, "upper_mark_eV": -0.2}, "Zn 3d": {"electrons_per_atom": 9.9, "centre_eV": -6.51, "lower_mark_eV": -6.6, "upper_mark_eV": -6.3}, "As 4s": {"electrons_per_atom": 1.8, "centre_eV": -10.17, "lower_mark_eV": -10.7, "upper_mark_eV": -6.7}, "As 4p": {"electrons_per_atom": 4.0, "centre_eV": -1.76, "lower_mark_eV": -4.4, "upper_mark_eV": -0.2}, "N 2p": {"electrons_per_atom": 4.1, "centre_eV": -1.58, "lower_mark_eV": -3.8, "upper_mark_eV": -0.3}}, "states_at_the_fermi_level_per_eV_per_atom": 0.8, "mean_states_per_eV_per_atom_in_ranges_from_the_fermi_level": {"−1.5 to 0 eV": 0.79, "−0.3 to 0 eV": 1.09, "0 to 0.3 eV": 0.53, "0 to 1.5 eV": 0.17}, "shares_at_the_fermi_level_percent": {"As 4p": 49, "N 2p": 33, "La 5d": 6, "Zn 3d": 3, "La 4f": 3, "the rest": 6}, "states_at_the_fermi_level_per_eV_per_atom_of_its_element": {"La 5d": 0.19, "La 4f": 0.096, "Zn 3d": 0.1, "As 4s": 0.01, "As 4p": 1.57, "N 2p": 1.06}}, "ground_state": {"method": "r²SCAN", "program": "our DFT code", "energy_above_hull_meV_per_atom": 81, "magnetic_order": "none"}, "notes_on_the_results": {"notes": ["Within 1.5 eV of the Fermi level the density of states, per eV and atom and averaged over about 0.1 eV, is highest (1.29) at −1.45 eV. It stays above half of that from −2.43 to −1.23 eV, which reaches beyond those 1.5 eV. Within 1.5 eV of the Fermi level it is lowest (0.000) at the upper end of that range."]}, "run_times": {"this_property": ["Our DFT code, r²SCAN single point with density of states (4 atoms, 11×11×11 k-mesh, 19×19×19 k-mesh for the density of states): 15 s on 16 vCPUs (AMD EPYC)."]}}